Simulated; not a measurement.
{"formula": "BaAg2", "space_group": "P6/mmm", "property": "plasma frequency and Fermi velocity", "method": {"name": "r²SCAN", "program": "The DFT code and BoltzTraP2 26.3.1", "known_error": "In our tests on 28 metals, its plasma frequencies missed the measured ones by 13% in the median and were mostly too high, most of all in the magnets Fe and FeSn, at 1.7 and 2.6 times the measured."}, "notes": ["BoltzTraP2 interpolated the bands from 440 irreducible k-points. The sums over the Fermi surface are at 300 K, without spin–orbit coupling. The plasma frequency is Drude's, unscreened. All electrons are taken to have one mean free path λ, which isn't calculated. Correlations that make electrons heavier are left out."], "caution": "The crystal's structure or ground state is in some doubt; see the notes after the results.", "values": {"plasma_frequency_eV": 4.07, "rms_fermi_velocity_1e5_m_per_s": 7.54, "resistivity_times_mean_free_path_1e-16_ohm_m2": 22.9, "lowest_plasma_frequency_eV": 3.26, "highest_plasma_frequency_eV": 4.42, "resistivity_times_mean_free_path_along_best_axis_1e-16_ohm_m2": 19.7, "resistivity_times_mean_free_path_along_worst_axis_1e-16_ohm_m2": 33.5}, "structure": {"cell": {"a": 4.859, "c": 4.364}, "sites": [["Ba", "1a", 0, 0, 0], ["Ag", "2d", "1/3", "2/3", 0.5]], "relaxed_in": "r²SCAN", "starting_structure": "a measured one from the Crystallography Open Database"}, "ground_state": {"method": "r²SCAN", "program": "dft", "energy_above_hull_meV_per_atom": 0, "magnetic_order": "none"}, "notes_on_the_results": {"notes": ["The plasma frequency is 4.42 eV in the ab plane and 3.26 along c, with a root mean square of 4.07.", "The resistivity times λ is 19.7 × 10⁻¹⁶ Ω m² in the ab plane and 33.5 along c, with a harmonic mean of 22.9.", "The remaining notes are on the crystal's structure and ground state.", "The crystal's relaxation moved far from the starting structure.", "Its volume ends 6% larger than in the measured structure from which it began, which is beyond the usual error.", "The crystal's relaxation began in space group Imma with 6 atoms in the primitive cell, and ended within 0.03 Å of the higher symmetry of space group P6/mmm."]}, "run_times": {"this_property": ["r²SCAN single point with band energies, 5 runs (3 atoms, 576 k-points): from 3 s (bands at 84 k-points) to 16 s (bands at 320 k-points) on 4 vCPUs (AMD EPYC), summing to 35 s.", "BoltzTraP2, band interpolation and Boltzmann transport, 3 runs (3 atoms, 3 bands): from 8 s (84 irreducible k-points) to 9 s (440 irreducible k-points) on 4 vCPUs (AMD EPYC), summing to 25 s.", "Together these used 4.0 vCPU-minutes."]}}